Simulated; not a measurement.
{"formula": "Rb2Na2CeO4", "space_group": "C2/m", "property": "refractive index and optical absorption", "method": {"name": "r²SCAN by independent particles, moved to HSE06's gap, without excitons, local fields, phonons or spin–orbit coupling", "program": "dft", "known_error": "In our tests on 54 crystals with direct gaps over 1.2 eV, it missed the refractive index measured below the gap by 3% on average, while Abbe numbers were about a quarter too high, and absorption near the edge was often only half the measured."}, "notes": ["r²SCAN misplaces the f levels of Ce, so the transitions from or to them are unreliable.", "The onsets share the error of HSE06's gap. In our three tests on gaps that end in an empty f level, HSE06 without spin–orbit coupling lay 0 to 1.1 eV above the measured optical gap.", "Coordinates of k are in the reciprocal axes of the conventional cell.", "The remaining notes are on the crystal's structure and ground state.", "The gap in r²SCAN is typically 20 to 30% too narrow, by our tests."], "caution": "Some of these results are doubtful; see the notes after them.", "structure": {"cell": {"a": 13.012, "b": 3.7, "c": 9.13, "beta": 129.79}, "sites": [["Rb", "4i", 0.1697, 0, 0.7758], ["Na", "4i", 0.3507, 0, 0.6211], ["Ce", "2a", 0, 0, 0], ["O", "4i", 0.1985, 0, 0.2882], ["O", "4i", 0.439, 0, 0.0909]], "relaxed_in": "r²SCAN", "starting_structure": "a calculated one from the Alexandria database"}, "values": {"refractive_index_at_long_wavelengths": 1.79, "electronic_permittivity": 3.21, "refractive_index_at_589_nm": 1.85, "refractive_index_at_589_nm_by_polarisation": {"at 22° from c": 1.77, "along b": 1.85, "at 62° from a": 1.92}, "birefringence_at_long_wavelengths": 0.125, "birefringence_at_589_nm": 0.146, "abbe_number": 19, "onset_of_direct_absorption_at_1_per_μm_eV": 3.92, "onset_above_band_gap_eV": 0.23, "onset_of_direct_absorption_at_10_per_μm_eV": 4.1, "direct_absorption_at_589_nm_per_μm": 0, "efficiency_of_an_ideal_solar_cell_0.5_μm_thick_by_direct_absorption_percent": 0.1}, "ground_state": {"method": "r²SCAN", "program": "dft", "energy_above_hull_meV_per_atom": 0, "magnetic_order": "none"}, "notes_on_the_results": {"notes": ["Every transition is moved up by 1.13 eV, which makes the least direct gap 3.73 eV, as in HSE06. The band gap in HSE06 is 3.70 eV, and without phonons nothing is absorbed between the two.", "The transition across r²SCAN's least direct gap, at the zone-boundary point k = (1, 0, −0.5), is forbidden or nearly so: its Kane energy 2|p|²/m is under 0.01 eV. The first transition at that point whose mean Kane energy is 1 eV or more lies 2.25 eV higher.", "The polarisations' onsets lie close together: their spread, from where one reaches 1 per μm to where all do, is 0.06 eV.", "Up to 11 eV, the mean ε₂, smoothed by 0.1 eV, has peaks of 2.5 at 4.8 eV, 3.7 at 5.7 eV, 2.6 at 6.3 eV and 2.7 at 9.4 eV.", "Spin–orbit coupling, which is left out, narrows the band gap by 0.09 eV, and may move the onsets by as much."]}, "run_times": {"this_property": ["HSE06 single point with band energies (9 atoms, 72 k-points, bands at 5 k-points): 67 s on 16 vCPUs (AMD EPYC).", "r²SCAN single point with independent-particle optics (9 atoms, 120 k-points, 60-point k-mesh for the optics, 82 bands, k·p interpolation between the k-points): 43 s on 4 vCPUs (AMD EPYC).", "r²SCAN single point with independent-particle optics (9 atoms, 120 k-points, 1 k-point for the optics, 29 empty bands): 15 s on 4 vCPUs (AMD EPYC).", "Together these used 22 vCPU-minutes."]}}